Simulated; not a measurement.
{"title": "Diffusion of Ru through ordered TiTaN₂, by N vacancies", "series": ["Guests in ordered TiTaN₂, on the N site", "Ru in conducting nitrides, on a non-metal's site"], "method": "Plane-wave PAW DFT in our DFT code, in a neutral periodic cell of the ideal crystal, of fixed size, at 0 K, with no zero-point energy or spin–orbit coupling. The learned potential PET-OMat-S 1.0 proposed starting structures, and gives none of the values. r²SCAN relaxed them with quicker settings: a 2×2×2 k-mesh, a smearing of 0.2 eV, coarser grids, larger cores for a host's late metals, and plane waves that fade out around 390 eV. r²SCAN's energies are single points at those structures, on a 6×6×6 mesh (interpolated from a coarser one) with that cutoff at 510 eV and a search for lower electronic and magnetic states, and are extrapolated from a smearing of 0.1 eV to none. PBEsol, RPBE and optB86b-vdW gave single points on the coarse mesh, with spin only where r²SCAN has moments and with those structures stretched to each one's own lattice, and take r²SCAN's correction for the mesh. Tantalum has 13 valence electrons.", "search": "The potential found 23 forms and tried 82 paths between them. r²SCAN then made 23 relaxations, screened the saddles that could matter by single points, and made 14 climbing-image elastic bands, from bent starts. No saddle's vibrations were calculated. The search allows one vacancy, within 5.5 Å of the guest, and at most one host atom on a wrong site, so it leaves out clusters of vacancies. This is diffusion through the perfect lattice, while in a real film grain boundaries are often much faster.", "definitions": "The migration barrier is the highest saddle of the lowest path found on which the guest can travel without end, over the defect's lowest form. The pair has to travel as a whole, so the vacancy must also get round the guest, or leave it and come back. A binding energy is positive where the two attract. The activation energies are the highest saddle over the lone guest on its site, with and without the cost of making the vacancy, and hold at low temperature while few guests are paired. But where a vacancy costs less than the binding energy, most guests on these sites are paired in equilibrium, so the one with equilibrium vacancies counts from the pair, and equals the migration barrier. Clusters aren't allowed for. A guest that prefers another sort of site has to pay that difference too. A removed host atom joins its own pure element (hexagonal close-packed Ti; body-centred cubic Ta; N₂ gas), so energies for different sites aren't for one equilibrium. A relaxation volume is by how much the defect would swell the crystal at a fixed shape (which the bulk modulus also assumes), and directions are on the conventional cell's three axes.", "known_errors": "Against measurements, the main method's activation energies with equilibrium vacancies, taken at a pure element's chemical potential or midway between the two and not at these records' narrower limits, were 51% off on average (2.25 eV, and at worst 101% too high, for Mo in MoSi₂) for 10 cases in TiC, ZrC, NbC, NiAl, MoSi₂, TiSi₂, CoSi₂ and TiN, and 9 were too high. That misses our mark for the values. The other functionals erred alike. The cell's size and the search's limits explain a part. The rest, which wasn't tested, is probably that real samples are off stoichiometry, and diffuse by clusters of defects or along boundaries. So diffusion in a real film may be many decades faster. The barrier wasn't checked apart from the other terms. In tests, a final mesh 1.6 times as dense moved 9 barriers by 0.01 eV on average (0.4% of their size, and 0.03 eV at most), and 21 vacancies' formation energies by 0.03 eV on average (1.4% of their size, and 0.13 eV at most). Cells of twice the size moved 14 barriers by 0.09 eV on average (3.0% of their size, and 0.39 eV at most), and 12 vacancies' formation energies by 0.07 eV on average (2.3% of their size, and 0.29 eV at most). VASP in our DFT code's place moved 7 barriers by 0.01 eV on average (0.3% of their size, and 0.02 eV at most), and 4 vacancies' formation energies by 0.01 eV on average (0.3% of their size, and 0.02 eV at most). The search can miss a lower path or form. Of 53 routes that a test searched again, twice as hard and with other potentials, 4 ended with a saddle or a resting form over 0.1 eV lower, and 2 with one that much higher, by up to 23% of the barrier. Binding energies are less sure in proportion. The denser mesh moved 7 of them by 0.03 eV on average (9% of their size, and 0.06 eV at most), and the larger cells moved 10 by 0.04 eV (10%, and 0.14 eV at most).", "host": {"name": "ordered TiTaN₂", "structure": "rock salt with its two metals in the γ-LiFeO₂ order, as a model of the random alloy", "space_group": "I4_1/amd (141)", "r²SCAN lattice constants, Å": [4.319, 4.319, 8.647], "r²SCAN bulk modulus, GPa": 322, "supercell": "128 sites, at least 12.22 Å from their images", "formation energy, eV per atom": {"r²SCAN": -1.5, "PBEsol": -1.53, "RPBE": -1.12, "optB86b-vdW": -1.53}, "r²SCAN mean Bader charges, e": {"Ti": 1.74, "Ta": 2.06, "N": -1.9}}, "values": {"migration barrier, eV": {"r²SCAN": 2.12, "PBEsol": 2.29, "RPBE": 1.97, "optB86b-vdW": 2.23}, "vacancy's formation energy, eV": {"against pure N": {"r²SCAN": 1.84, "PBEsol": 2.62, "RPBE": 1.51, "optB86b-vdW": 2.46}}, "activation energy with equilibrium vacancies, eV": {"against pure N": {"r²SCAN": 3.38, "PBEsol": 4.14, "RPBE": 2.83, "optB86b-vdW": 3.99}}, "binding energy of the lowest pair, eV": {"r²SCAN": 0.58, "PBEsol": 0.77, "RPBE": 0.65, "optB86b-vdW": 0.69}, "activation energy at a fixed concentration of vacancies, eV": {"r²SCAN": 1.54, "PBEsol": 1.52, "RPBE": 1.32, "optB86b-vdW": 1.54}, "r²SCAN binding energy of a pair 5.29 Å apart, partly with the quicker settings, eV": 0.0, "the path's highest hop that moves the guest": {"in which": "an atom of N moves 1.71 Å and the guest moves 1.61 Å", "its top over the lowest pair, eV": {"r²SCAN": 2.11, "PBEsol": 2.29, "RPBE": 1.95, "optB86b-vdW": 2.23}}, "directions": "That barrier is for travel in all three dimensions.", "agreement": "r²SCAN, PBEsol, RPBE and optB86b-vdW put the migration barrier from 1.97 to 2.29 eV, a spread of 15% of r²SCAN's value."}, "rates": {"about": "Each is log₁₀ of a rate in s⁻¹, as ν exp(−E/kT) with that functional's energy. ν is 15 THz, the frequency in a sine-shaped well of the limiting hop's r²SCAN height, length and mass. That leaves out the entropy and the number of equivalent hops, which can add two or more decades, and an error of 0.1 eV is 0.75 decades at 400 °C.", "one pair's passages over the highest saddle": {"100 °C": {"r²SCAN": -15.4, "PBEsol": -17.7, "RPBE": -13.5, "optB86b-vdW": -16.9}, "400 °C": {"r²SCAN": -2.7, "PBEsol": -3.9, "RPBE": -1.6, "optB86b-vdW": -3.5}, "800 °C": {"r²SCAN": 3.2, "PBEsol": 2.4, "RPBE": 3.9, "optB86b-vdW": 2.7}}}, "the lowest form, in r²SCAN": {"form": "The guest is on a site of N, 0.59 Å from its centre. Empty site: N (2.4 Å from the guest).", "guest's nearest atoms' distances, Å": {"Ti": [2.17, 2.21, 2.67], "Ta": [2.44, 2.44, 2.72]}, "guest's Bader charge, e": -1.52, "guest's Bader volume, Å³": 17.9, "guest's moment, μB": 0.0, "relaxation volume, Å³": 12.3, "atoms around the guest (x y z from it, Å)": "Ti 0.00 0.60 2.09; Ti 0.00 -2.10 -0.68; Ta -2.32 0.46 -0.57; Ta 2.32 0.46 -0.57; Ti 0.00 2.62 -0.50; Ta 0.00 0.46 -2.68; N -2.21 0.45 1.74; N 2.21 0.45 1.74; N -2.22 -1.80 -0.53; N 2.22 -1.80 -0.53; Ta -1.85 -1.69 1.64; Ta 1.85 -1.69 1.64; N 0.00 2.64 1.73; N 0.00 -1.80 -2.69; N -2.17 2.57 -0.45; N 2.17 2.58 -0.45; N -2.14 0.37 -2.69; N 2.14 0.37 -2.69"}, "the highest saddle, in r²SCAN": {"on a hop in which": "an atom of N moves 1.63 Å", "guest's nearest atoms' distances, Å": {"N": [2.02], "Ti": [2.27, 2.27], "Ta": [2.39, 2.61]}, "guest's Bader charge, e": -1.2, "guest's Bader volume, Å³": 17.5, "guest's moment, μB": 0.0, "relaxation volume, Å³": 16.7, "atoms around the guest (x y z from it, Å)": "N 0.16 -1.83 0.84; Ti -0.68 -1.95 -0.92; Ti -0.34 0.94 2.04; Ta 2.13 0.91 -0.57; Ta -2.46 0.77 -0.42; Ta -0.28 0.78 -2.57; N 1.93 0.80 1.75; Ta 1.86 -1.33 1.76; Ti -0.31 2.90 -0.44; Ta -2.12 -1.37 1.67; N -2.59 -1.51 -0.49; N -2.49 0.74 1.79; N -0.33 -1.49 -2.79; N 1.89 0.73 -2.67; N -0.24 2.95 1.73; Ti 1.88 -1.44 -2.49"}, "path": {"about": "Energies here are r²SCAN's with the quicker settings, over form A, which is the lowest with the final ones. These hops can be repeated without end, and each round advances the guest by 2.16 Å along [0 0 1] on average.", "forms": {"A": {"energy, eV": 0.0, "form": "The guest is on a site of N, 0.59 Å from its centre. Empty site: N (2.4 Å from the guest)."}, "B": {"energy, eV": 1.8, "form": "The guest lies off the sites, 0.95 Å from the nearest. Empty or shared sites: N (1.0 Å from the guest), Ti (1.5 Å from the guest), N (2.2 Å from the guest), N (2.3 Å from the guest). An atom of N (2.1 Å from the guest) lies off the sites, 1.94 Å from an atom of Ta. An atom of Ti (2.2 Å from the guest) lies off the sites, 1.96 Å from an atom of N."}, "C": {"energy, eV": 0.43, "form": "The guest is on a site of N, 0.67 Å from its centre. Empty site: N (2.5 Å from the guest)."}}, "hops": [{"from": "A", "to": "A", "in which": "the guest moves 1.84 Å", "top, eV": 0.48}, {"from": "A", "to": "B", "in which": "an atom of N moves 1.71 Å and the guest moves 1.61 Å", "top, eV": 2.17}, {"from": "B", "to": "C", "in which": "an atom of N moves 1.63 Å", "top, eV": 2.15}, {"from": "C", "to": "C", "in which": "the guest moves 2.08 Å", "top, eV": 1.2}, {"from": "C", "to": "B", "in which": "an atom of N moves 1.63 Å", "top, eV": 2.15}, {"from": "B", "to": "A", "in which": "an atom of N moves 1.71 Å and the guest moves 1.61 Å", "top, eV": 2.17}]}, "run_times": ["r²SCAN relaxation of the perfect supercell, in our DFT code (128 atoms): 82 s on 16 vCPUs (AMD EPYC).", "r²SCAN single points at the full cutoff, on the fine mesh with a search for lower electronic states, and on the coarse mesh, in our DFT code, 8 runs (127 to 128 atoms): 580 to 1,422 s each on 32 vCPUs (AMD EPYC, Intel Xeon).", "single points in PBEsol, RPBE, optB86b-vdW, in our DFT code, 4 runs (127 to 128 atoms): 118 to 1,248 s each on 8 vCPUs (AMD EPYC).", "relaxations of a reference crystal or molecule in each functional, in our DFT code, 10 runs (1 to 8 atoms): 5 to 110 s each on 8 vCPUs (AMD EPYC).", "a search for forms and paths with the learned potential PET-OMat-S 1.0, which only proposes structures (127 atoms): 921 s on 8 vCPUs (AMD EPYC).", "a stretch of the search for the lowest path, which is many r²SCAN relaxations and elastic bands, in our DFT code, 4 runs (127 atoms): 1,940 to 3,037 s each on 16 vCPUs (AMD EPYC).", "single points in HSE06, in our DFT code (127 atoms): 59 s on one H200.", "a search for single sites' forms with the learned potential PET-OMat-S 1.0, which only proposes structures, 2 runs (127 to 128 atoms): 117 to 426 s each on 4 vCPUs (AMD EPYC).", "r²SCAN relaxations of one site, in our DFT code, 2 runs (127 to 128 atoms): 265 to 1,007 s each on 8 vCPUs (AMD EPYC)."]}